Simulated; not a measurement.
{"series": "The Σ25 (430)[001] symmetric tilt boundary in rock salt crystals", "what_changes": "the crystal", "about": "These values are gathered from the members' own records, and the series may have further members that aren't given here. A pair of members is compared in the methods that have both. The methods disagree on it if two put it in opposite orders, each by more than any stated margin, and it's otherwise too close to tell if one is within that margin. Signs are counted likewise. A percentage is null where the mean size is within the margin. Agreement between methods doesn't show that they're right.", "quantities": [{"quantity": "the boundary's energy, in J/m²", "methods_and_checks": [{"for": ["MgO"], "about": "DFT at 0 K in the DFT code, on the lowest form that a search with potentials found, but for any that was set aside. r²SCAN relaxed it, and HSE06 and PBEsol are single points, scaled to their own bulk volumes. The boundary has the crystal's own composition. The parted faces keep the boundary's repeat, with no larger reconstruction, and may keep part of the boundary. A larger repeat or a further search may find a weaker cut. Too few measurements could be compared to pass or fail our energies of oxides' boundaries. The mean error of r²SCAN was 0.83 J/m² for 2 loosely measured polycrystals, MgO and Al₂O₃ (45% of their size). Two or three ordered boundaries stood for each."}, {"for": ["TiN", "ZrN"], "about": "DFT at 0 K in the DFT code, on the lowest form that a search with potentials found, but for any that was set aside. r²SCAN relaxed it, and PBEsol and RPBE are single points, scaled to their own bulk volumes. The boundary has the crystal's own composition. The parted faces keep the boundary's repeat, with no larger reconstruction, and may keep part of the boundary. A larger repeat or a further search may find a weaker cut. Our energies of conducting compounds' boundaries have no lab check, as we found no usable measurement."}], "members": [{"member": "MgO", "note": "With all its atoms free, the cleaved cell's thin grains or its second boundary changed, and r²SCAN's work of separation was 0.45 J/m². So the half of it around that boundary was held, which can leave the work a few per cent high. The grains are distorted even in their middles (an atom's neighbours lie up to 0.22 Å from their places), so the two boundaries interact. ", "r²SCAN": 1.55, "HSE06": 1.515, "PBEsol": 1.456}, {"member": "TiN", "r²SCAN": 1.936, "PBEsol": 1.996, "RPBE": 1.648}, {"member": "ZrN", "note": "The grains are distorted even in their middles (an atom's neighbours lie up to 0.16 Å from their places), so the two boundaries interact. ", "r²SCAN": 1.798, "PBEsol": 1.928, "RPBE": 1.607}], "agreement": {"margin": 0.02, "all methods": {"on_each_member's_sign": {"agree": 3, "disagree": 0}, "on_each_pair's_order": {"agree": 3, "disagree": 0}}, "PBEsol against r²SCAN": {"on_each_member's_sign": {"agree": 3, "disagree": 0}, "on_each_pair's_order": {"agree": 3, "disagree": 0}, "mean_difference": 0.032, "mean_absolute_difference_as_percent_of_the_mean_size": 5.4, "mean_absolute_difference_in_changes_between_members_as_percent_of_their_mean_size": 58.0}, "RPBE against r²SCAN": {"on_each_member's_sign": {"agree": 2, "disagree": 0}, "on_each_pair's_order": {"agree": 1, "disagree": 0}, "mean_difference": -0.24, "mean_absolute_difference_as_percent_of_the_mean_size": 12.8, "mean_absolute_difference_in_changes_between_members_as_percent_of_their_mean_size": 70.3}}}, {"quantity": "the work of separation, in J/m²", "methods_and_checks": [{"for": ["MgO"], "about": "DFT at 0 K in the DFT code, on the lowest form that a search with potentials found, but for any that was set aside. r²SCAN relaxed it, and HSE06 and PBEsol are single points, scaled to their own bulk volumes. The boundary has the crystal's own composition. The parted faces keep the boundary's repeat, with no larger reconstruction, and may keep part of the boundary. A larger repeat or a further search may find a weaker cut. Too few measurements could be compared to pass or fail our energies of oxides' boundaries. The mean error of r²SCAN was 0.83 J/m² for 2 loosely measured polycrystals, MgO and Al₂O₃ (45% of their size). Two or three ordered boundaries stood for each."}, {"for": ["TiN", "ZrN"], "about": "DFT at 0 K in the DFT code, on the lowest form that a search with potentials found, but for any that was set aside. r²SCAN relaxed it, and PBEsol and RPBE are single points, scaled to their own bulk volumes. The boundary has the crystal's own composition. The parted faces keep the boundary's repeat, with no larger reconstruction, and may keep part of the boundary. A larger repeat or a further search may find a weaker cut. Our energies of conducting compounds' boundaries have no lab check, as we found no usable measurement."}], "members": [{"member": "MgO", "note": "With all its atoms free, the cleaved cell's thin grains or its second boundary changed, and r²SCAN's work of separation was 0.45 J/m². So the half of it around that boundary was held, which can leave the work a few per cent high. The grains are distorted even in their middles (an atom's neighbours lie up to 0.22 Å from their places), so the two boundaries interact. ", "r²SCAN": 1.72, "HSE06": 1.47, "PBEsol": 1.6}, {"member": "TiN", "r²SCAN": 2.34, "PBEsol": 2.36, "RPBE": 1.42}, {"member": "ZrN", "note": "The grains are distorted even in their middles (an atom's neighbours lie up to 0.16 Å from their places), so the two boundaries interact. ", "r²SCAN": 2.64, "PBEsol": 2.73, "RPBE": 1.88}], "agreement": {"margin": 0.04, "all methods": {"on_each_member's_sign": {"agree": 3, "disagree": 0}, "on_each_pair's_order": {"agree": 3, "disagree": 0}}, "PBEsol against r²SCAN": {"on_each_member's_sign": {"agree": 3, "disagree": 0}, "on_each_pair's_order": {"agree": 3, "disagree": 0}, "mean_difference": -0.00333, "mean_absolute_difference_as_percent_of_the_mean_size": 3.4, "mean_absolute_difference_in_changes_between_members_as_percent_of_their_mean_size": 22.8}, "RPBE against r²SCAN": {"on_each_member's_sign": {"agree": 2, "disagree": 0}, "on_each_pair's_order": {"agree": 1, "disagree": 0}, "mean_difference": -0.84, "mean_absolute_difference_as_percent_of_the_mean_size": 33.7, "mean_absolute_difference_in_changes_between_members_as_percent_of_their_mean_size": 53.3}}}, {"quantity": "the excess volume, in Å³/Å²", "methods_and_checks": [{"for": ["MgO"], "about": "DFT at 0 K in the DFT code, on the lowest form that a search with potentials found, but for any that was set aside. r²SCAN relaxed it, and HSE06 and PBEsol are single points, scaled to their own bulk volumes. The boundary has the crystal's own composition. The parted faces keep the boundary's repeat, with no larger reconstruction, and may keep part of the boundary. A larger repeat or a further search may find a weaker cut. Too few measurements could be compared to pass or fail our energies of oxides' boundaries. The mean error of r²SCAN was 0.83 J/m² for 2 loosely measured polycrystals, MgO and Al₂O₃ (45% of their size). Two or three ordered boundaries stood for each."}, {"for": ["TiN", "ZrN"], "about": "DFT at 0 K in the DFT code, on the lowest form that a search with potentials found, but for any that was set aside. r²SCAN relaxed it, and PBEsol and RPBE are single points, scaled to their own bulk volumes. The boundary has the crystal's own composition. The parted faces keep the boundary's repeat, with no larger reconstruction, and may keep part of the boundary. A larger repeat or a further search may find a weaker cut. Our energies of conducting compounds' boundaries have no lab check, as we found no usable measurement."}], "members": [{"member": "MgO", "note": "With all its atoms free, the cleaved cell's thin grains or its second boundary changed, and r²SCAN's work of separation was 0.45 J/m². So the half of it around that boundary was held, which can leave the work a few per cent high. The grains are distorted even in their middles (an atom's neighbours lie up to 0.22 Å from their places), so the two boundaries interact. ", "r²SCAN": 0.32}, {"member": "TiN", "r²SCAN": 0.36}, {"member": "ZrN", "note": "The grains are distorted even in their middles (an atom's neighbours lie up to 0.16 Å from their places), so the two boundaries interact. ", "r²SCAN": 0.36}]}]}